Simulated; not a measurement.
{"formula": "HfPdGa", "space_group": "P-62c", "property": "orbital make-up of the electronic states", "method": {"name": "r²SCAN, with Löwdin's projections of the states", "program": "our DFT code", "known_error": "In our tests on 61 crystals, our DFT code and VASP agreed within 0.05 eV on a centre and 1 point on a share nine times in ten, but another choice of orbitals often changes a share by 10 to 60% of itself, and typically moves a centre by 0.1 eV, or by 0.3 for an early metal's d and 0.7 for a metal's p."}, "notes": ["Our DFT code projects the states on free atoms' orbitals, made orthogonal by Löwdin's method, and our own script averages over energy, so counts and shares are approximate.", "A shell's centre is the mean energy of the middle 80% of its filled states, over all its element's atoms, and its marks are the means around their 10% and 90% points. Its count includes its share of the bonds, so a formally empty shell has one too.", "Energies are from the Fermi level, and states are counted down to −12 eV, or −17 for Hf 5d, Ga 4s and Ga 4p. A shell may have gaps between its marks, so its centre is a mean and needn't be a level. Weight in a distant band can pull a mark far out, and the centre too.", "Densities of states are of both spins, and are converged to about 5%, except beside narrow peaks and in dips. Those at the Fermi level are averaged over about 0.1 eV, so beside a steep edge they take in its tail.", "The rest of the states lies in shells that aren't named, such as most elements' outer s, or in no orbital, as between the atoms. Most metals' empty p shells aren't projected on, so their neighbours' counts and shares take in part of that weight.", "These states are calculated without spin–orbit coupling, which would split Hf 5d."], "structure": {"cell": {"a": 7.152, "c": 6.922}, "sites": [["Hf", "6h", 0.0216, 0.409, 0.25], ["Pd", "2b", 0, 0, 0.25], ["Pd", "4f", "1/3", "2/3", 0.5318], ["Ga", "6g", 0.7314, 0, 0]], "relaxed_in": "r²SCAN", "starting_structure": "a measured one from the Crystallography Open Database"}, "values": {"filled_shells": {"Hf 5d": {"electrons_per_atom": 2.9, "centre_eV": -2.65, "lower_mark_eV": -6.2, "upper_mark_eV": -0.4}, "Pd 4d": {"electrons_per_atom": 9.1, "centre_eV": -4.2, "lower_mark_eV": -5.4, "upper_mark_eV": -2.7}, "Ga 4s": {"electrons_per_atom": 1.1, "centre_eV": -6.99, "lower_mark_eV": -9.0, "upper_mark_eV": -2.3}, "Ga 4p": {"electrons_per_atom": 2.4, "centre_eV": -3.04, "lower_mark_eV": -6.5, "upper_mark_eV": -0.6}}, "states_at_the_fermi_level_per_eV_per_atom": 0.34, "mean_states_per_eV_per_atom_in_ranges_from_the_fermi_level": {"−1.5 to 0 eV": 0.54, "−0.3 to 0 eV": 0.38, "0 to 0.3 eV": 0.27, "0 to 1.5 eV": 0.48}, "shares_at_the_fermi_level_percent": {"Hf 5d": 57, "Ga 4p": 17, "Pd 4d": 13, "Ga 4s": 2, "the rest": 11}, "states_at_the_fermi_level_per_eV_per_atom_of_its_element": {"Hf 5d": 0.59, "Pd 4d": 0.14, "Ga 4s": 0.024, "Ga 4p": 0.17}}, "ground_state": {"method": "r²SCAN", "program": "our DFT code", "energy_above_hull_meV_per_atom": 5, "magnetic_order": "none"}, "notes_on_the_results": {"notes": ["Within 1.5 eV of the Fermi level the density of states, per eV and atom and averaged over about 0.1 eV, is highest (0.95) at the upper end of that range. Within 1.5 eV of the Fermi level it is lowest (0.24) at +0.20 eV.", "The remaining notes are on the crystal's structure and ground state.", "The crystal lies 5 meV per atom above another structure of this formula, one built by analogy with a form of HfPdGe, in space group P2_1/m."]}, "run_times": {"this_property": ["Our DFT code, r²SCAN single point with density of states (18 atoms, 180 k-points, 1,210-point k-mesh for the density of states): 90 s on 16 vCPUs (AMD EPYC)."]}}